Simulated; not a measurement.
{"formula": "TaNb2Zn", "space_group": "P4mm", "property": "electric field gradients and quadrupole couplings", "method": {"name": "r²SCAN", "program": "dft", "known_error": "In our tests on 74 crystals, 83 quadrupole couplings of various elements lay typically 10% from the measured ones, and within 25% four times in five, though small ones can be far off."}, "notes": ["The gradients are for atoms at rest. Vzz is the tensor's principal value of largest size. A coupling is the size of eQVzz/h, for the isotope's tabulated quadrupole moment Q (Stone, IAEA, INDC(NDS)-0833, 2021). A site's number counts its element's sites in the structure's order.", "Spin–orbit coupling is left out, which can move the gradients at and beside Ta. In our tests it moved some heavy elements' by next to nothing, and Bi's in Bi₂Se₃ by over half."], "caution": "Some of these results are doubtful; see the notes after them.", "structure": {"cell": {"a": 3.36, "c": 6.018}, "sites": [["Ta", "1a", 0, 0, 0], ["Nb", "1a", 0, 0, 0.4937], ["Nb", "1b", 0.5, 0.5, 0.7463], ["Zn", "1b", 0.5, 0.5, 0.2451]], "relaxed_in": "r²SCAN", "starting_structure": "a calculated one from the Alexandria database"}, "values": {"sites": {"Ta": {"Vzz_1e21_V_per_m2": 8.3, "asymmetry": 0.0, "isotope": "181Ta", "quadrupole_coupling_size_MHz": 636, "highest_NQR_line_MHz": 136}, "Nb1": {"Vzz_1e21_V_per_m2": 2.61, "asymmetry": 0.0, "Vzz_axis": "along c (towards a neighbouring Ta)", "isotope": "93Nb", "quadrupole_coupling_size_MHz": 20.2, "highest_NQR_line_MHz": 3.37}, "Nb2": {"Vzz_1e21_V_per_m2": 3.89, "asymmetry": 0.0, "Vzz_axis": "along c (towards a neighbouring Zn)", "isotope": "93Nb", "quadrupole_coupling_size_MHz": 30.1, "highest_NQR_line_MHz": 5.02}, "Zn": {"Vzz_1e21_V_per_m2": -2.5, "asymmetry": 0.0, "isotope": "67Zn", "quadrupole_coupling_size_MHz": 7.36, "highest_NQR_line_MHz": 2.21}}}, "ground_state": {"method": "r²SCAN", "program": "dft", "energy_above_hull_meV_per_atom": 70, "magnetic_order": "none"}, "notes_on_the_results": {"notes": ["By Löwdin's projections, Nb1's d orbitals hold 4.52 electrons, and dxy + dx²−y² − (dxz + dyz)/2 − dz² is 0.00, with z along the axis of Vzz; Nb2's d orbitals hold 4.51 electrons, and dxy + dx²−y² − (dxz + dyz)/2 − dz² is −0.01, with z along the axis of Vzz. These counts move charge from anions to cations, so they compare only between sites with like neighbours, and to about 0.03 electron. A positive imbalance makes Vzz more positive, but uneven p orbitals, which aren't counted, often outweigh it.", "At Ta and Zn, a coarser mesh of k-points may change the gradient by up to a quarter, or by 0.04 × 10²¹ V/m² where it is small."]}, "run_times": {"this_property": ["r²SCAN single point with electric field gradients (4 atoms, 14,976 k-points): 18 s on 16 vCPUs (Intel Xeon).", "r²SCAN single point with electric field gradients (4 atoms, 5,780 k-points): 28 s on 4 vCPUs (Intel Xeon).", "r²SCAN single point (4 atoms, 3,150 k-points): 34 s on 4 vCPUs (Intel Xeon).", "Together these used 8.9 vCPU-minutes."]}}